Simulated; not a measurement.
{"formula": "Y2MgSn2", "space_group": "P4/mbm", "property": "relaxed structure and formation energy", "method": {"name": "r²SCAN", "program": "dft", "known_error": "On alloys and other crystals with few anions or none in our tests, it missed measured formation enthalpies by 0.05 eV per atom and volumes by 1.5% on average. Its competing phases and elements may have used any of our builds. Put on one zero, their energies agreed within 0.13 meV per atom in nine of ten, but about one magnetic run in fifty ended in another state."}, "notes": ["A learned potential took the relaxation's first steps, and DFT finished it. No distortion of lower symmetry was looked for, except any that an order of spins or orbitals brings, so the crystal may be unstable against one.", "The values with spin–orbit coupling rest on a further run, with no atom moved. All the others leave it out.", "The hull is built from a list of measured and predicted phases of these elements, in the same method. Most of those were relaxed by a learned potential and then loosely by DFT, which in a few left the potential's cell as it was.", "In our tests the cohesive energies of 22 transition metals missed by 0.4 eV per atom on average, and a compound carries its elements' errors in proportion.", "The states at the Fermi level are averaged over about 0.1 eV.", "The formation energy is relative to hcp Y (ferromagnetic in r²SCAN, unlike the real metal; the moments lower that metal by about 40 meV per Y atom), hcp Mg and grey Sn.", "Our list of phases has no other structure of this formula, so none was compared.", "r²SCAN puts grey tin, the reference for Sn, about 0.1 eV per atom too far below white tin, the metal (against the real difference in Mehl et al., arXiv:2010.07168). So a metal's formation energy can be about 0.1 eV too high for each Sn atom, as our fit to measured intermetallics also finds, with a wide scatter. That changes its energy above the hull only where elemental Sn is a competing phase."], "structure": {"cell": {"a": 7.662, "c": 4.502}, "sites": [["Y", "4g", 0.1749, 0.6749, 0], ["Mg", "2b", 0, 0, 0.5], ["Sn", "4h", 0.3691, 0.8691, 0.5]], "relaxed_in": "r²SCAN", "before_relaxation": {"source": "a calculated one, made by putting other elements into a structure from the Materials Project or the Crystallography Open Database and relaxing it with the learned potential PET-OMat", "space_group": "P4/mbm", "cell": {"a": 7.641, "c": 4.545}, "sites": [["Y", "4g", 0.1743, 0.6743, 0], ["Mg", "2b", 0, 0, 0.5], ["Sn", "4h", 0.3681, 0.8681, 0.5]]}}, "values": {"formation_energy_eV_per_atom": -0.734, "energy_above_hull_meV_per_atom": 15, "cohesive_energy_eV_per_atom": 4.03, "band_gap_eV": 0.0, "states_at_fermi_level_per_eV_per_atom": 0.3, "unenhanced_sommerfeld_coefficient_mJ_per_K2_per_mol_of_atoms": 0.71, "density_g_per_cm3": 5.52, "volume_Å3_per_atom": 26.43, "magnetic_order": "none", "formation_energy_with_spin_orbit_eV_per_atom": -0.736, "band_gap_with_spin_orbit_eV": 0.0, "states_at_fermi_level_with_spin_orbit_per_eV_per_atom": 0.3, "dimensions_of_bonding": 3, "is_polar": false, "nearest_neighbours_Å": {"Sn–Sn": 2.84, "Mg–Sn": 3.0, "Y–Sn": 3.08}, "neighbours": {"Y": "6 Sn (2 at 3.08 and 4 at 3.27 Å) and 4 Mg at 3.61 Å", "Mg": "4 Sn at 3.00 Å and 8 Y at 3.61 Å", "Sn": "1 Sn at 2.84 Å, 2 Mg at 3.00 Å and 6 Y (2 at 3.08 and 4 at 3.27 Å)"}, "shortest_distances_of_other_pairs_Å": {"Y–Y": 3.79}, "lowest_mixture_of_other_formulas": [{"formula": "Y4MgSn4", "space_group": "Pnma", "share_of_atoms": 0.6, "formation_energy_eV_per_atom": -0.797, "structure_is_by_analogy": true}, {"formula": "YMgSn", "space_group": "I4/mmm", "share_of_atoms": 0.4, "formation_energy_eV_per_atom": -0.678, "structure_is_by_analogy": true}], "energy_above_that_mixture_meV_per_atom": 15}, "notes_on_the_results": {"notes": ["The relaxed crystal is itself among the listed phases, one built by analogy with a form of Y₂MgGe₂.", "No lower state came from starting with parallel spins."]}, "run_times": {"relaxation_and_ground_state": ["The learned potential PET-MAD, first guess at the structure, which DFT may not use (10 atoms): 14 s on 4 vCPUs (AMD EPYC).", "r²SCAN single point, 5 runs (10 atoms): from 9 s (128 k-points, spin-polarised, light settings) to 16 s (350 k-points) on 4 vCPUs (Intel Xeon), summing to 62 s.", "r²SCAN relaxation (10 atoms, 144 k-points, 5 steps): 6 s on 16 vCPUs (AMD EPYC).", "r²SCAN relaxation (10 atoms, 350 k-points, 3 steps): 13 s on 4 vCPUs (Intel Xeon 6975P-C).", "r²SCAN single point with band energies (10 atoms, 160 k-points, bands at 90 k-points): 10 s on 16 vCPUs (Intel Xeon).", "r²SCAN single point with density of states (10 atoms, 64 k-points, 512-point k-mesh for the density of states): 14 s on 4 vCPUs (Intel Xeon 6975P-C).", "r²SCAN+SOC single point with density of states (10 atoms, 64 k-points, 512-point k-mesh for the density of states): 3 s on one H100 GPU.", "Together these used 11 vCPU-minutes and 3 s of an H100."]}}